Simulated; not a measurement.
{"formula": "ZnBeS2", "space_group": "I-42d", "property": "shifts of the vibrations at Γ with pressure", "method": {"name": "harmonic modes at Γ, from force constants by perturbation theory in r²SCAN, in cells with 2% less and more volume, with the shape and atoms relaxed", "program": "The DFT code, with our own scripts for the modes and their slopes", "known_error": "In our tests on 14 insulators without moments, half of 62 measured slopes, all under 10 cm⁻¹ per GPa, were met within 0.4, and nine in ten within 1.1."}, "notes": ["A Grüneisen parameter is −d ln ν/d ln V, and a slope is that times the frequency over the bulk modulus, both at zero pressure and 0 K.", "In our tests, two codes' Grüneisen parameters differed by up to 0.15 for lines above 170 cm⁻¹, and mostly by up to 0.4 for those from 90 to 150, and none under 90 was compared. For a line near 90 cm⁻¹ that pressure softens fast, they were −5.9 and −4.4.", "Polar modes are taken at their transverse frequencies.", "The remaining notes are on the crystal's structure and ground state.", "The gap in r²SCAN is typically 20 to 30% too narrow, by our tests."], "structure": {"cell": {"a": 5.152, "c": 10.127}, "sites": [["Zn", "4a", 0, 0, 0], ["Be", "4b", 0, 0, 0.5], ["S", "8d", 0.284, 0.25, 0.125]], "relaxed_in": "r²SCAN", "starting_structure": "a calculated one from the Alexandria database"}, "values": {"highest_mode_slope_cm-1_per_GPa": 9.7, "highest_mode_gruneisen_parameter": 1.52, "least_gruneisen_parameter_of_modes_from_50_cm-1": -0.2, "modes": [{"frequency_cm-1": 117, "symmetry": "E", "allowed_in": "Raman and infrared", "gruneisen_parameter": -0.2, "slope_cm-1_per_GPa": -0.2, "kinetic_energy_and_motion": "Zn 80%, S 19%"}, {"frequency_cm-1": 139, "symmetry": "B1", "allowed_in": "Raman", "gruneisen_parameter": 0.5, "slope_cm-1_per_GPa": 0.8, "kinetic_energy_and_motion": "Zn 87%"}, {"frequency_cm-1": 166, "symmetry": "B2", "allowed_in": "Raman and infrared", "gruneisen_parameter": 0.6, "slope_cm-1_per_GPa": 1.1, "kinetic_energy_and_motion": "S 43%, Zn 43%"}, {"frequency_cm-1": 211, "symmetry": "E", "allowed_in": "Raman and infrared", "gruneisen_parameter": 0.63, "slope_cm-1_per_GPa": 1.5, "kinetic_energy_and_motion": "S 52%, Zn 37%"}, {"frequency_cm-1": 298, "symmetry": "E", "allowed_in": "Raman and infrared", "gruneisen_parameter": 0.99, "slope_cm-1_per_GPa": 3.4, "kinetic_energy_and_motion": "S 75%, Zn 19%"}, {"frequency_cm-1": 318, "symmetry": "E", "allowed_in": "Raman and infrared", "gruneisen_parameter": 1.45, "slope_cm-1_per_GPa": 5.2, "kinetic_energy_and_motion": "S 83%, Zn 17%"}, {"frequency_cm-1": 320, "symmetry": "A1", "allowed_in": "Raman", "gruneisen_parameter": 1.18, "slope_cm-1_per_GPa": 4.3, "kinetic_energy_and_motion": "S 100%"}, {"frequency_cm-1": 321, "symmetry": "A2", "allowed_in": "neither Raman nor infrared", "gruneisen_parameter": 1.17, "slope_cm-1_per_GPa": 4.3, "kinetic_energy_and_motion": "S 100%"}, {"frequency_cm-1": 338, "symmetry": "B2", "allowed_in": "Raman and infrared", "gruneisen_parameter": 1.1, "slope_cm-1_per_GPa": 4.3, "kinetic_energy_and_motion": "S 88%"}, {"frequency_cm-1": 344, "symmetry": "B1", "allowed_in": "Raman", "gruneisen_parameter": 1.08, "slope_cm-1_per_GPa": 4.2, "kinetic_energy_and_motion": "S 85%"}, {"frequency_cm-1": 350, "symmetry": "A2", "allowed_in": "neither Raman nor infrared", "gruneisen_parameter": 1.17, "slope_cm-1_per_GPa": 4.7, "kinetic_energy_and_motion": "S 100%"}, {"frequency_cm-1": 490, "symmetry": "E", "allowed_in": "Raman and infrared", "gruneisen_parameter": 2.03, "slope_cm-1_per_GPa": 11.4, "kinetic_energy_and_motion": "Be 86%; stretches Be–S"}, {"frequency_cm-1": 513, "symmetry": "B2", "allowed_in": "Raman and infrared", "gruneisen_parameter": 2.01, "slope_cm-1_per_GPa": 11.8, "kinetic_energy_and_motion": "Be 77%, S 23%; stretches Be–S"}, {"frequency_cm-1": 535, "symmetry": "E", "allowed_in": "Raman and infrared", "gruneisen_parameter": 1.47, "slope_cm-1_per_GPa": 9.0, "kinetic_energy_and_motion": "Be 89%; stretches Be–S"}, {"frequency_cm-1": 557, "symmetry": "B1", "allowed_in": "Raman", "gruneisen_parameter": 1.52, "slope_cm-1_per_GPa": 9.7, "kinetic_energy_and_motion": "Be 95%; stretches Be–S"}], "bulk_modulus_GPa": 87, "percent_change_of_axes_for_1_percent_of_volume": {"a": 0.32, "c": 0.36}}, "ground_state": {"method": "r²SCAN", "program": "dft", "energy_above_hull_meV_per_atom": 13, "magnetic_order": "none"}, "notes_on_the_results": {"notes": ["A separate calculation of its harmonic spectrum, by frozen waves, found no imaginary mode at its own wavevectors."]}, "run_times": {"this_property": ["r²SCAN relaxation in a fixed cell, 5 runs (8 atoms, 288 k-points): from 11 s (1 step) to 13 s (2 steps) on 4 vCPUs, summing to 60 s.", "r²SCAN DFPT Γ-point phonons with their ground state, 3 runs (8 atoms, 75 k-points): 24 to 26 s each on 4 vCPUs (AMD EPYC), summing to 76 s.", "Together these used 9.1 vCPU-minutes."]}}